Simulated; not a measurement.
{"material": "amorphous Si₅₈Y₃₇Al₅ oxynitride with 15% N", "nominal_atomic_percent": {"Al": 1.88, "N": 9.37, "O": 53.11, "Si": 21.76, "Y": 13.88}, "how_its_cells_were_made": "The learned potential PET-MAD-S 1.6 cooled 6 melts of about 98 atoms (starting temperature 3700 to 4300 K) at 82 to 94 K/ps, with its pressure corrected to DFT's, to 45% of their starting temperature, and then to 300 K in a few ps. VASP, in r²SCAN+rVV10 without spin, then relaxed each glass's atoms and volume at 0 K. Springs kept the hot anions from pairing. So fast a quench leaves more disorder than a real glass has, and the composition may really crystallise or unmix.", "cell": "Number 5 of 6. One cell's values scatter about the glass's.", "atoms_in_the_cell": {"Al": 2, "N": 9, "O": 54, "Si": 21, "Y": 15}, "structure": {"method": "A learned potential's quench, last relaxed in r²SCAN+rVV10 by our DFT code.", "cubic_cell_side_angstrom": 10.946, "positions_angstrom": {"Al": [[2.19, 8.39, 4.32], [1.67, 0.06, 4.13]], "N": [[6.96, 8.65, 5.08], [2.78, 7.09, 5.58], [5.36, 6.97, 6.75], [7.16, 6.59, 2.96], [2.32, 10.2, 8.51], [8.76, 2.82, 10.32], [0.52, 5.63, 6.89], [9.04, 3.25, 4.76], [6.92, 1.13, 0.53]], "O": [[3.83, 1.2, 9.8], [1.63, 5.43, 2.01], [2.24, 8.17, 2.55], [1.6, 3.05, 0.24], [7.14, 9.0, 7.8], [1.51, 4.73, 4.59], [4.05, 3.56, 0.82], [2.54, 3.05, 3.08], [4.32, 3.69, 9.12], [4.94, 5.87, 4.24], [0.99, 5.34, 9.58], [9.91, 6.71, 8.65], [7.52, 1.22, 6.04], [7.68, 5.71, 8.63], [1.5, 0.44, 2.46], [0.07, 7.54, 1.39], [6.37, 3.59, 6.17], [0.14, 9.47, 10.19], [8.5, 0.52, 8.7], [2.71, 10.39, 0.3], [1.71, 1.36, 5.26], [9.16, 5.78, 0.06], [9.36, 9.8, 1.85], [3.92, 4.77, 6.35], [0.55, 7.16, 4.5], [8.34, 3.15, 2.12], [2.98, 2.18, 7.44], [8.07, 7.97, 10.24], [4.89, 8.18, 2.98], [9.74, 8.11, 6.17], [9.7, 1.16, 3.05], [6.42, 9.49, 0.93], [10.89, 10.01, 7.62], [4.91, 9.51, 6.55], [9.3, 10.0, 4.5], [3.07, 9.93, 4.41], [5.01, 1.46, 5.26], [4.79, 0.08, 2.18], [1.36, 7.79, 8.44], [9.25, 7.7, 3.67], [4.97, 5.84, 1.6], [4.65, 9.56, 9.72], [8.81, 3.01, 7.51], [10.05, 1.09, 6.24], [7.93, 6.06, 5.38], [10.81, 2.13, 8.9], [6.58, 3.96, 0.52], [2.61, 7.16, 0.35], [0.68, 9.48, 4.39], [10.85, 3.59, 2.66], [5.57, 1.71, 7.87], [5.55, 3.54, 2.96], [7.24, 10.91, 3.06], [4.16, 6.4, 9.17]], "Si": [[1.58, 7.01, 1.58], [10.31, 8.47, 4.71], [8.61, 6.54, 9.68], [1.33, 6.11, 5.51], [7.77, 7.36, 4.38], [9.52, 2.76, 3.2], [5.49, 6.7, 2.92], [9.18, 2.0, 8.93], [7.62, 2.67, 0.59], [8.88, 10.69, 3.11], [6.09, 1.99, 6.34], [0.84, 9.37, 8.77], [1.4, 4.17, 3.04], [4.15, 2.22, 8.54], [8.91, 2.18, 6.06], [4.26, 6.22, 5.7], [6.34, 0.05, 1.63], [5.32, 4.18, 1.52], [0.56, 6.35, 8.4], [6.18, 8.47, 6.56], [3.35, 10.58, 9.75]], "Y": [[3.02, 5.01, 10.47], [3.26, 2.9, 5.25], [1.04, 1.03, 7.36], [0.59, 9.8, 1.26], [3.66, 8.16, 7.98], [8.77, 7.55, 1.44], [10.69, 3.87, 10.78], [4.16, 8.82, 1.04], [9.17, 5.33, 6.91], [8.87, 10.08, 6.75], [5.58, 5.15, 8.09], [7.07, 4.36, 4.17], [7.08, 10.04, 9.8], [2.92, 1.71, 1.26], [5.22, 10.21, 4.4]]}}, "density": {"method": "The volume that VASP's r²SCAN+rVV10 gave after the learned potential's quench.", "known_error": "It was 4% from the measured density (root mean square) in 45 oxide glasses and dense films.", "g_per_cm3": 3.76}, "thermal_conductivity": {"method": "Calculated by the harmonic theory of Allen and Feldman, in r²SCAN+rVV10 without spin, by our plane-wave PAW DFT code. That relaxed the cell's atoms again at its volume, to 0.003 eV/Å, and found its force constants by perturbation theory, at 500 eV and Γ. They were interpolated to 4×4×4 wavevectors, with the long-ranged forces of the Born charges. A mode's diffusivity sums its couplings to the others by the heat flux, and we gave that sum's delta function a Gaussian's standard deviation of 1.4 meV, which is four spacings of the lower half of the modes. The modes have Bose–Einstein statistics, and the structure is frozen at every temperature. Anharmonicity, the long free paths of sound waves, any electrons' heat and a film's interfaces are left out.", "known_error": "It usually reads low, and it failed its check on films. For about 55 bulk oxide glasses at room temperature, it gave a median 0.8 of the measured value, and 0.65 to 1.1 for eight in ten. About a quarter of those were measured as diffusivities, which we multiplied by our own heat capacities. For 19 oxide and nitride films the median was 0.8 too, but that range was 0.5 to 1.6, and it predicted the changes between one laboratory's films no better than assuming none. In–Zn and In–Ga–Zn oxides read 0.45 to 0.75, and no oxide of Hf or Zr could be checked. Other temperatures are nearly unchecked, and the cold values can be much lower still, as Si₃N₄'s was at 100 K.", "at_300_k_w_per_m_k": 0.793, "along_x_y_and_z_at_300_k_w_per_m_k": [0.859, 0.729, 0.791], "by_temperature_w_per_m_k": {"100 K": 0.404, "150 K": 0.558, "200 K": 0.663, "250 K": 0.738, "300 K": 0.793, "400 K": 0.866, "500 K": 0.91, "600 K": 0.938}}, "dielectric_response": {"method": "Perturbation theory in r²SCAN+rVV10 by our DFT code, on a shifted 2×2×2 mesh, with the ions' part from the harmonic modes at Γ. One soft mode can dominate that part in a cell.", "known_error": "These weren't themselves checked against measurements. In 356 oxide cells both constants were a median 2% above those of a method in VASP, whose static constant erred by about 25% against measured oxides. That one was 1.6 to 1.8 times too high for five of nine films with much La or Zr, and only 0.4 to 0.6 of the four highest measured constants, those of Nb₂O₅, SrTa₂O₆, LaLuO₃ and a bismuth borate.", "electronic_dielectric_constant": 3.18, "static_dielectric_constant": 10.6, "mean_born_charges_e": {"Al": 2.75, "N": -2.27, "O": -1.98, "Si": 3.19, "Y": 3.67}}, "run_times": ["r²SCAN+rVV10 relaxation, perturbation theory with a field and Allen–Feldman sums in our DFT code (101 atoms): 435 s on 16 vCPUs (AMD EPYC)."]}